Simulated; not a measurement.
{"formula": "Ta3V8Ir", "space_group": "R3m", "property": "relaxed structure and formation energy", "method": {"name": "r²SCAN", "program": "dft", "known_error": "On alloys and other crystals with few anions or none in our tests, it missed measured formation enthalpies by 0.05 eV per atom and volumes by 1.5% on average. Its competing phases and elements may have used any of our builds. Put on one zero, their energies agreed within 0.13 meV per atom in nine of ten, but about one magnetic run in fifty ended in another state."}, "notes": ["A learned potential took the relaxation's first steps, and DFT finished it. No distortion of lower symmetry was looked for, except any that an order of spins or orbitals brings, so the crystal may be unstable against one.", "The values with spin–orbit coupling rest on a further run, with no atom moved. All the others leave it out.", "The hull is built from a list of measured and predicted phases of these elements, in the same method. Most of those were relaxed by a learned potential and then loosely by DFT, which in a few left the potential's cell as it was.", "In our tests the cohesive energies of 22 transition metals missed by 0.4 eV per atom on average, and a compound carries its elements' errors in proportion.", "The states at the Fermi level are averaged over about 0.1 eV.", "A label such as Ta1 counts that element's sites, in the structure's order.", "The formation energy is relative to bcc Ta, bcc V and fcc Ir.", "Our list of phases has no other structure of this formula, so none was compared."], "structure": {"cell": {"a": 4.993, "c": 24.186}, "sites": [["Ta", "3a", 0, 0, 0], ["Ta", "3a", 0, 0, 0.1247], ["Ta", "3a", 0, 0, 0.4994], ["V", "3a", 0, 0, 0.3116], ["V", "3a", 0, 0, 0.8133], ["V", "9b", 0.1665, 0.8335, 0.394], ["V", "9b", 0.1664, 0.8336, 0.897], ["Ir", "3a", 0, 0, 0.6235]], "relaxed_in": "r²SCAN", "before_relaxation": {"source": "a calculated one from the Alexandria database", "space_group": "R3m", "cell": {"a": 5.021, "c": 24.305}, "sites": [["Ta", "3a", 0, 0, 0], ["Ta", "3a", 0, 0, 0.1247], ["Ta", "3a", 0, 0, 0.4995], ["V", "3a", 0, 0, 0.3118], ["V", "3a", 0, 0, 0.8132], ["V", "9b", 0.1664, 0.8336, 0.3941], ["V", "9b", 0.1666, 0.8334, 0.8969], ["Ir", "3a", 0, 0, 0.6233]]}}, "values": {"formation_energy_eV_per_atom": -0.194, "energy_above_hull_meV_per_atom": 86, "cohesive_energy_eV_per_atom": 5.89, "band_gap_eV": 0.0, "states_at_fermi_level_per_eV_per_atom": 0.7, "unenhanced_sommerfeld_coefficient_mJ_per_K2_per_mol_of_atoms": 1.65, "density_g_per_cm3": 10.9, "volume_Å3_per_atom": 14.5, "magnetic_order": "none", "formation_energy_with_spin_orbit_eV_per_atom": -0.2, "band_gap_with_spin_orbit_eV": 0.0, "states_at_fermi_level_with_spin_orbit_per_eV_per_atom": 0.73, "dimensions_of_bonding": 3, "is_polar": true, "nearest_neighbours_Å": {"V–V": 2.44, "Ta–V": 2.88, "V–Ir": 2.89}, "neighbours": {"Ta1": "12 V (3 at 2.88, 6 at 2.90 and 3 at 2.93 Å), 1 Ta at 3.02 Å and 3 Ir at 3.07 Å", "Ta2": "12 V (6 at 2.93 and 6 at 2.94 Å) and 4 Ta (1 at 3.02 and 3 at 3.05 Å)", "Ta3": "12 V (3 at 2.92, 3 at 2.93 and 6 at 2.94 Å), 1 Ir at 3.00 Å and 3 Ta at 3.05 Å", "V1": "6 V (3 at 2.44 and 3 at 2.46 Å), 3 Ir at 2.93 Å and 3 Ta at 2.93 Å [icosahedron]", "V2": "6 V (3 at 2.48 and 3 at 2.53 Å) and 6 Ta (3 at 2.92 and 3 at 2.93 Å) [icosahedron]", "V3": "6 V at 2.46 to 2.53 Å, 5 Ta (2 at 2.90, 1 at 2.93 and 2 at 2.94 Å) and 1 Ir at 2.90 Å [icosahedron]", "V4": "6 V at 2.44 to 2.50 Å, 4 Ta (1 at 2.88, 1 at 2.93 and 2 at 2.94 Å) and 2 Ir at 2.89 Å [icosahedron]", "Ir": "12 V (6 at 2.89, 3 at 2.90 and 3 at 2.93 Å) and 4 Ta (1 at 3.00 and 3 at 3.07 Å)"}, "lowest_mixture_of_other_formulas": [{"formula": "TaV2", "space_group": "P6_3/mmc", "share_of_atoms": 0.625, "formation_energy_eV_per_atom": -0.136, "structure_is_by_analogy": true}, {"formula": "V3Ir", "space_group": "Pm-3n", "share_of_atoms": 0.25, "formation_energy_eV_per_atom": -0.563, "structure_is_from": "the Materials Project"}, {"formula": "Ta2V3Ir", "space_group": "P6_3/mmc", "share_of_atoms": 0.125, "formation_energy_eV_per_atom": -0.434, "structure_is_by_analogy": true}], "energy_above_that_mixture_meV_per_atom": 86}, "notes_on_the_results": {"notes": ["The TaV₂ in the mixture lies 15 meV per atom below a measured form, which is in space group Fd-3m (COD 1527465).", "No lower state came from starting with parallel or opposed spins."]}, "run_times": {"relaxation_and_ground_state": ["The learned potential PET-OMat, first guess at the structure, which DFT may not use (12 atoms): 12 s on 4 vCPUs (AMD EPYC).", "r²SCAN single point, 15 runs (12 atoms): from 17 s (256 k-points, light settings) to 44 s (500 k-points) on 4 vCPUs (Intel Xeon), summing to 7.9 min.", "r²SCAN single point, 6 runs (spin-polarised, light settings): from 11 s (24 atoms, 98 k-points) to 89 s (24 atoms, 128 k-points) on 16 vCPUs, summing to 3.4 min.", "r²SCAN relaxation (12 atoms, 256 k-points, 5 steps): 7 s on 16 vCPUs (AMD EPYC).", "r²SCAN single point with band energies (12 atoms, 256 k-points, bands at 150 k-points): 12 s on 16 vCPUs (AMD EPYC).", "r²SCAN single point with density of states (12 atoms, 108 k-points, 864-point k-mesh for the density of states): 6 s on 16 vCPUs (AMD EPYC).", "r²SCAN+SOC single point with density of states (12 atoms, 108 k-points, 864-point k-mesh for the density of states): 27 s on 16 vCPUs (Intel Xeon).", "Together these used 1.7 vCPU-hours."]}}